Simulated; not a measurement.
{"formula": "MgHfPt2", "space_group": "Cmcm", "property": "electric field gradients and quadrupole couplings", "method": {"name": "r²SCAN", "program": "dft", "known_error": "These runs use's own PAW data, which differ from the ground state's."}, "notes": ["The gradients are for atoms at rest. Vzz is the tensor's principal value of largest size. A coupling is the size of eQVzz/h, for the isotope's tabulated quadrupole moment Q (Stone, IAEA, INDC(NDS)-0833, 2021).", "Spin–orbit coupling is left out, which can move the gradients at and beside Hf and Pt. In our tests it moved some heavy elements' by next to nothing, and Bi's in Bi₂Se₃ by over half.", "We haven't compared a gradient at Pt with measurement, so the known error doesn't cover it."], "caution": "Some of these results are doubtful; see the notes after them.", "values": {"sites": {"Mg": {"Vzz_1e21_V_per_m2": 0.78, "asymmetry": 0.52, "isotope": "25Mg", "quadrupole_coupling_size_MHz": 3.77, "highest_NQR_line_MHz": 1.08}, "Hf": {"Vzz_1e21_V_per_m2": -9.94, "asymmetry": 0.57, "isotope": "177Hf", "quadrupole_coupling_size_MHz": 810, "highest_NQR_line_MHz": 168}, "Pt": {"Vzz_1e21_V_per_m2": -4.47, "asymmetry": 0.33, "Vzz_axis": "towards a neighbouring Pt"}}}, "structure": {"cell": {"a": 6.705, "b": 8.951, "c": 4.613}, "sites": [["Mg", "4c", 0, 0.108, 0.25], ["Hf", "4c", 0, 0.6381, 0.25], ["Pt", "8g", 0.2246, 0.3717, 0.25]], "relaxed_in": "r²SCAN", "starting_structure": "a calculated one from the Alexandria database"}, "ground_state": {"method": "r²SCAN", "program": "dft", "energy_above_hull_meV_per_atom": 28, "magnetic_order": "none"}, "notes_on_the_results": {"notes": ["By Löwdin's projections in the DFT code, Pt's d orbitals hold 9.09 electrons, and dxy + dx²−y² − (dxz + dyz)/2 − dz² is −0.05, with z along the axis of Vzz. These counts move charge from anions to cations, so they compare only between sites with like neighbours, and to about 0.03 electron. A positive imbalance makes Vzz more positive, but uneven p orbitals, which aren't counted, often outweigh it.", "The gradient at Pt is what is left of large parts that cancel.", "At Mg and Hf, a coarser mesh of k-points may change the gradient by up to a quarter, or by 0.04 × 10²¹ V/m² where it is small.", "The remaining notes are on the crystal's structure and ground state.", "Another structure of this formula, one from the Materials Project in space group Fm-3m, lies 18 meV per atom below the crystal."]}, "run_times": {"this_property": ["r²SCAN single point with electric field gradients (8 atoms, 2,808 k-points): 3.2 min on 4 vCPUs (Intel Xeon).", "r²SCAN single point with electric field gradients on a coarser k-mesh as a check (8 atoms, 1,344 k-points): 74 s on 4 vCPUs (Intel Xeon).", "r²SCAN single point (8 atoms, 648 k-points): 38 s on 4 vCPUs (AMD EPYC).", "Together these used 20 vCPU-minutes."]}}